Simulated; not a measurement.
{"formula": "Ba2BSe4", "space_group": "P2_1/m", "property": "orbital make-up of the electronic states", "method": {"name": "r²SCAN+rVV10, with Löwdin's projections of the states", "program": "our DFT code", "known_error": "In our tests on 61 crystals, our DFT code and VASP agreed within 0.05 eV on a centre and 1 point on a share nine times in ten, but another choice of orbitals often changes a share by 10 to 60% of itself, and typically moves a centre by 0.1 eV, or by 0.3 for an early metal's d and 0.7 for a metal's p."}, "notes": ["Our DFT code projects the states on free atoms' orbitals, made orthogonal by Löwdin's method, and our own script averages over energy, so counts and shares are approximate.", "A shell's centre is the mean energy of the middle 80% of its filled states, over all its element's atoms, and its marks are the means around their 10% and 90% points. Its count includes its share of the bonds, so a formally empty shell has one too.", "Energies are from the Fermi level, and states are counted down to −17 eV. A shell may have gaps between its marks, so its centre is a mean and needn't be a level. Weight in a distant band can pull a mark far out, and the centre too.", "Densities of states are of both spins, and are converged to about 5%, except beside narrow peaks and in dips. Those at the Fermi level are averaged over about 0.1 eV, so beside a steep edge they take in its tail.", "The rest of the states lies in shells that aren't named, such as most elements' outer s, or in no orbital, as between the atoms. Most metals' empty p shells aren't projected on, so their neighbours' counts and shares take in part of that weight.", "The empty d shell of Ba is projected on for the shares, and not for the counts.", "The d shell of Ba is wide enough to take in part of the neighbours' states, so its weight at the Fermi level can be too high.", "These states are calculated without spin–orbit coupling, which would split Ba 5p and Se 4p."], "structure": {"cell": {"a": 6.895, "b": 6.226, "c": 9.369, "beta": 107.43}, "sites": [["Ba", "2e", 0.1853, 0.25, 0.414], ["Ba", "2e", 0.2931, 0.25, 0.9643], ["B", "2e", 0.7238, 0.25, 0.7919], ["Se", "2e", 0.8377, 0.25, 0.0209], ["Se", "2e", 0.9208, 0.25, 0.6642], ["Se", "4f", 0.5073, 0.5105, 0.2819]], "relaxed_in": "r²SCAN+rVV10", "starting_structure": "a calculated one from the Alexandria database"}, "values": {"filled_shells": {"Ba 5p": {"electrons_per_atom": 6.0, "centre_eV": -12.5, "lower_mark_eV": -13.3, "upper_mark_eV": -11.6}, "B 2p": {"electrons_per_atom": 2.3, "centre_eV": null, "lower_mark_eV": null, "upper_mark_eV": -2.8}, "Se 4p": {"electrons_per_atom": 4.8, "centre_eV": -2.09, "lower_mark_eV": -4.9, "upper_mark_eV": -0.6}}, "states_at_the_fermi_level_per_eV_per_atom": 0.087, "mean_states_per_eV_per_atom_in_ranges_from_the_fermi_level": {"−1.5 to 0 eV": 0.84, "−0.3 to 0 eV": 0.18, "0 to 0.3 eV": 0.086, "0 to 1.5 eV": 0.095}, "shares_at_the_fermi_level_percent": {"Se 4p": 86, "Ba 5d": 5, "B 2p": 3, "the rest": 6}, "states_at_the_fermi_level_per_eV_per_atom_of_its_element": {"Ba 5d": 0.017, "B 2p": 0.018, "Se 4p": 0.13}}, "ground_state": {"method": "r²SCAN+rVV10", "program": "our DFT code", "energy_above_hull_meV_per_atom": 80, "magnetic_order": "none"}, "notes_on_the_results": {"notes": ["Part of B 2p lies far down, among the s bands, which pull its lower mark down to −13.0 eV, and can pull its centre too, which comes out at −5.94 eV, so neither is given as a value.", "Within 1.5 eV of the Fermi level the density of states, per eV and atom and averaged over about 0.1 eV, is highest (1.34) at −1.45 eV. It stays above half of that from −1.83 to −0.48 eV, which reaches beyond those 1.5 eV. Within 1.5 eV of the Fermi level it is lowest (0.000) at the upper end of that range."]}, "run_times": {"this_property": ["Our DFT code, r²SCAN+rVV10 single point with density of states, 2 runs (14 atoms, 144 k-points, 880-point k-mesh for the density of states): 60 to 64 s each on 16 vCPUs (AMD EPYC).", "Of these, the runs added for the analysis of the shells (methods run: r²SCAN+rVV10) used 16 vCPU-minutes.", "Of these, the runs added for the analysis of the Fermi level (methods run: r²SCAN+rVV10) used 17 vCPU-minutes.", "A calculation may also rest on runs that weren't added for it."]}}